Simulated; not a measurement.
{"formula": "NiPS4", "space_group": "P-1", "property": "refractive index and optical absorption", "method": {"name": "r²SCAN+rVV10 by independent particles, moved to HSE06's gap, without excitons, local fields, phonons or spin–orbit coupling", "program": "dft", "known_error": "We have no test on magnets, and in our tests on 54 other crystals with direct gaps over 1.2 eV, it missed the refractive index measured below the gap by 3% on average."}, "notes": ["HSE06 can open a false gap in a magnetic chalcogenide, pnictide or intermetallic compound of V, Cr, Fe, Co or Ni that is really a metal, or make a real gap far too wide: in one of our tests three times the measured one.", "The onsets share the error of HSE06's gap. In our tests on 44 magnetic insulators of 3d metals, HSE06 missed the measured gap, mostly an edge of absorption, by 0.7 eV on average, and was usually too wide.", "The remaining notes are on the crystal's structure and ground state.", "r²SCAN's large moments can open a gap in a chalcogenide or pnictide of Fe, Co or Ni that is really a metal, as FeSe is, though a real gap may also be over twice as wide.", "r²SCAN+rVV10 can choose the wrong magnetic order, or give one to a crystal that really has none."], "caution": "Some of these results are doubtful; see the notes after them.", "structure": {"cell": {"a": 5.704, "b": 6.808, "c": 7.842, "alpha": 77.55, "beta": 84.3, "gamma": 77.12}, "sites": [["Ni", "1a", 0, 0, 0], ["Ni", "1h", 0.5, 0.5, 0.5], ["P", "2i", 0.2427, 0.7603, 0.7414], ["S", "2i", 0.0698, 0.2481, 0.1064], ["S", "2i", 0.2142, 0.782, 0.482], ["S", "2i", 0.3251, 1.0005, 0.8202], ["S", "2i", 0.4974, 0.4905, 0.7782]], "relaxed_in": "r²SCAN+rVV10", "starting_structure": "a calculated one from the Alexandria database"}, "values": {"refractive_index_at_long_wavelengths": 2.57, "electronic_permittivity": 6.75, "refractive_index_at_589_nm": 2.21, "refractive_index_at_589_nm_by_polarisation": {"at 34° from c": 2.32, "nearly perpendicular to the bc plane": 2.06, "at 46° from b": 2.28}, "birefringence_at_long_wavelengths": 0.873, "birefringence_at_589_nm": 0.262, "abbe_number": null, "onset_of_direct_absorption_at_1_per_μm_eV": 1.64, "onset_above_band_gap_eV": 0.03, "onset_of_direct_absorption_at_10_per_μm_eV": 1.66, "direct_absorption_at_589_nm_per_μm": 30, "efficiency_of_an_ideal_solar_cell_0.5_μm_thick_by_direct_absorption_percent": 29.4}, "ground_state": {"method": "r²SCAN+rVV10", "program": "dft", "energy_above_hull_meV_per_atom": 115, "magnetic_order": "antiferromagnetic"}, "notes_on_the_results": {"notes": ["Every transition is moved up by 1.17 eV, which makes the least direct gap 1.64 eV, as in HSE06. The band gap in HSE06 is 1.60 eV, and without phonons nothing is absorbed between the two.", "The transition across r²SCAN+rVV10's least direct gap is weak: its Kane energy 2|p|²/m is 0.03 eV, as a mean over polarisations. No transition at that point up to 3.0 eV higher has a mean Kane energy of 1 eV. But absorption is strong just above that gap, so the transition across the least direct gap doesn't describe the edge.", "Up to 9 eV, the mean ε₂, smoothed, has peaks of 7.1 at 1.8 eV, 4.7 at 3.9 eV, 4.3 at 5.8 eV and 6.1 at 7.8 eV.", "Light of 589 nm lies above the direct gap, so the index there is the real part of a complex one, which we haven't tested and which can change fast with the wavelength. The mean index doesn't rise from 656 nm to 486, where it is 2.76 and 2.33, so it has no Abbe number.", "The mean indices, the absorption, its onsets and the efficiency are from n and k averaged over the three principal polarisations, whose permittivities are the eigenvalues of the complex tensor. The electronic permittivity is the mean of those eigenvalues in the static limit, and so needn't be the mean index squared. At 589 nm the three polarisations have indices of 2.06, 2.24 and 2.35, and coefficients 4πk/λ of 8.7, 11 and 70 per μm. The principal polarisations aren't all linear here, so their indices differ from those of linear ones, which give the birefringence. Where the polarisations differ much, a real film or powder can be far from their mean, depending on its grains' size and orientation. Strong transitions at lower photon energies push at least one polarisation's ε₁ near or below zero there. Local fields and those transitions' lifetimes would move and weaken that resonance, so the values at this wavelength are only rough.", "Sunlight (AM1.5G) offers 25.3 mA/cm² above the band gap of 1.60 eV, of which a film 500 nm thick on a mirror, with no reflection at its front, absorbs 24.4. With only the radiative loss of a perfect absorber with that gap, a film's efficiency would be 29.4%. That is as uncertain as the absorption near the edge.", "The shift exceeds the gap that it corrects, so the strength of the absorption near the edge is uncertain. Where that absorption is strong, the index is uncertain too, even at long wavelengths. In a magnet one shift for all transitions is crude, and those within an ion's own shell, which colour many such crystals, are missing. Local fields would lower the index and the absorption most for light polarised perpendicular to its chains."]}, "run_times": {"this_property": ["HSE06 single point with band energies (24 atoms, 18 k-points, bands at 8 k-points, spin-polarised): 61 s on 32 vCPUs (AMD EPYC).", "r²SCAN+rVV10 single point with independent-particle optics, 2 runs (24 atoms, 192 k-points, spin-polarised): 3.0 min (1 k-point for the optics, 50 empty bands) and 1.8 h (126 empty bands) on 16 vCPUs (AMD EPYC).", "Together these used 30 vCPU-hours."]}}